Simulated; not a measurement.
{"step": "Al(CH3CH(CH2)CH3)* + H* → Al* + CH3CH(CH3)CH3*", "abbreviations": {"CH3CH(CH2)CH3": "isobutyl, C4H9"}, "face": "Ni₂Al₃(10-11)", "about": "Part of a network of reactions for the thermal atomic layer deposition of Ni2Al3 on itself. The slab was cut from the crystal at rev-vdW-DF2's lattice (a = 4.023, c = 4.895 Å), and is 8.5 Å thick, with its lowest 56% of atoms held and Al outermost. In rev-vdW-DF2 it had the lowest surface energy of 27 endings of 9 low-index faces that aren't polar, each in its smallest cell, at chemical potentials midway between those of the film's equilibria with its two neighbouring solids. In rev-vdW-DF2's tests of this slab with Cl, CO and an adatom, a finer k-mesh than the energies' moved an energy of adsorption by up to 0.01 eV (0.9%), a wider cell (where the site was the same) by 0.01 eV (0.9%), and more held layers by 0.04 eV (2.9%), where the percentages are of those energies' mean size.", "method": "Plane-wave PAW DFT in our DFT code. rev-vdW-DF2 made the structures and vibrations, from starts that learned potentials proposed, and r²SCAN+rVV10, optB88-vdW and RPBE are single points on those structures. optB88-vdW is close kin to rev-vdW-DF2, so their agreement shows little, and RPBE has no dispersion, so it binds large fragments too weakly. A star marks what is adsorbed. Each fragment is alone in its cell on a clean face, where a film that grows is crowded and rough. Energies are electronic, with no zero-point energy unless they say so. The slab is Al60Ni30, with its lowest 50 atoms held, in a cell of 1.21 nm² by 30 Å, with a dipole correction. Its k-mesh is 2×2 shifted for structures and 3×3 for energies, which are extrapolated from a Gaussian smearing of 0.2 eV. Each energy had a search for lower electronic states. rev-vdW-DF2's also tested for a magnet, and the other methods have spin only where it found one. Wavenumbers are with the slab held still, so by the reduced mass the stretch of a bond to one of its atoms is too low, by up to about half where that atom is much the lighter. Reactants and products are each at their lowest found, and apart, from runs that aren't among those timed here. Atoms count as bonded within 1.22 times the sum of their covalent radii plus 0.1 Å, and hollows of different stacking aren't told apart.", "search": "The learned potential PET-MAD began 18 scans and 40 guesses with the bonds half made, and refined the lowest, which it also tried at 24 other places. Another learned potential climbed from 32 copies of the lowest tops. DFT tried 4 of the lowest paths, and a lower one may exist. Moves between sites and conformers are taken to be faster than the step. One calculator jumped between all these structures, which is the likely cause of any warning on its trajectory's energy.", "known_errors": ["Against 15 barriers of small molecules on Ru, Rh, Ir and NiAl, derived from measurements (three are those of functionals that match molecular beams, one of them RPBE), the mean absolute error was 0.41 eV (46% of the mean size) in rev-vdW-DF2, 0.50 (55%) in r²SCAN+rVV10, 0.35 (39%) in optB88-vdW and 0.16 (18%) in RPBE. On average rev-vdW-DF2 put the 7 from the gas 0.56 eV (77%) too low, the 5 splittings on the surface 0.29 eV (31%) too low and the 3 recombinations 0.28 eV (22%) too high. In rev-vdW-DF2, 29 differences between them of over 0.2 eV (0.87 on average) were 58% off, and 86% had the right sign. So rev-vdW-DF2 missed our pass mark (0.2 eV and 25%, with differences under 50% off and 85% right in sign). RPBE met it. Trends between faces are barely tested. No measured case had a halogen, a precursor or a large ligand, or was on Mo or a silicide.", "In all 26 whole reactions that were checked against tabulated enthalpies (of metal halides, carbonyls and RuO₄), all four methods put the way from the gaseous precursor to the film too far uphill, by a mean 1.6 to 1.9 eV a molecule (47% to 57% of the mean size). Their spread doesn't show this error, and how it's shared among the steps is unknown.", "A random 162 steps were searched again on PET-MAD alone, about three times as hard and from another seed. In rev-vdW-DF2 its top was over 0.1 eV lower (about 14% of a typical barrier) in 24, and that much higher in 11. Only 10 of the lower ones were converged saddles that lead to the products, and those were at most 0.5 eV lower.", "As a test of the program alone, VASP made r²SCAN+rVV10 single points on the same structures for 1099 steps of smaller fragments without spin. Its barriers differed from our DFT code's by a mean 0.004 eV (0.6% of their mean size), and by at most 0.03."], "outcome": "The top is a saddle that was converged on DFT's forces, with a negative curvature along its mode. DFT relaxations from its two sides gave the structures before and after it. Those could stop at 0.05 eV/Å, so either may be a shelf and no true minimum.", "top_above_the_reactants_eV": {"rev-vdW-DF2": 1.82, "r²SCAN+rVV10": 1.91, "optB88-vdW": 1.94, "RPBE": 1.86, "range": "0.12 eV, 6% of their mean size (0.12 eV without RPBE)"}, "reaction_energy_eV": {"rev-vdW-DF2": 0.13, "r²SCAN+rVV10": 0.23, "optB88-vdW": 0.19, "RPBE": 0.07, "range": "0.16 eV, 103% of their mean size (0.10 eV without RPBE)", "signs": "agree"}, "rates": {"about": "By transition-state theory, at kT/h over the highest in free energy of the top and the two sides, with no tunnelling, diffusion or count of equivalent paths. Where two fragments meet, a constant is per site, and is to be multiplied by both coverages. The adsorbate's atoms vibrate harmonically on a rigid slab, with imaginary modes and those under 50 cm⁻¹ raised to that, which understates the entropy of what is loosely bound.", "°C": [200, 300, 400], "forward": {"rev-vdW-DF2_zero_point_change_to_the_top_eV": -0.02, "rev-vdW-DF2_prefactor_over_the_top_at_300_°C_per_s": "9.0e+12", "log10_rate_constant_per_s": {"rev-vdW-DF2": [-6.3, -2.9, -0.5], "r²SCAN+rVV10": [-7.2, -3.7, -1.2], "optB88-vdW": [-7.5, -3.9, -1.4], "RPBE": [-6.7, -3.2, -0.8], "range": [1.2, 1.0, 0.9], "range_without_RPBE": [1.2, 1.0, 0.9]}}, "backward": {"rev-vdW-DF2_zero_point_change_to_the_top_eV": -0.14, "rev-vdW-DF2_prefactor_over_the_top_at_300_°C_per_s": "9.9e+11", "log10_rate_constant_per_s": {"rev-vdW-DF2": [-4.6, -1.7, 0.4], "r²SCAN+rVV10": [-4.4, -1.5, 0.5], "optB88-vdW": [-5.2, -2.1, 0.0], "RPBE": [-5.5, -2.5, -0.3], "range": [1.1, 1.0, 0.8], "range_without_RPBE": [0.8, 0.6, 0.5]}}}, "in_rev-vdW-DF2": {"apart": {"Al(CH3CH(CH2)CH3)*": "Al to 4 Al", "H*": "H to 1 Al", "Al*": "Al to 4 Al", "CH3CH(CH3)CH3*": "no bond to the slab"}, "along_the_path": {"before": {"eV_against_the_top_on_the_structures_mesh": -1.5, "parting_Al1–C2_Å": 1.99, "forming_C2–H15_Å": 2.92, "bonded": "Al to 4 Al; H to 1 Al"}, "top": {"eV_against_the_top_on_the_structures_mesh": 0.0, "parting_Al1–C2_Å": 2.25, "forming_C2–H15_Å": 1.5, "bonded": "Al to 4 Al"}, "after": {"eV_against_the_top_on_the_structures_mesh": -1.5, "parting_Al1–C2_Å": 5.06, "forming_C2–H15_Å": 1.1, "bonded": "Al to 4 Al"}}, "at_the_top": {"bonds_to_the_slab_Å": {"Al1–Al(s)": [2.6, 2.63, 2.7, 2.72]}, "own_bonds_Å": {"Al1–C2": 2.25, "C2–C5": 1.53, "C5–C7": 1.53, "C5–C11": 1.53, "Al1–H15": 1.73}, "bader_charge_e": "not given, as its basins were doubtful", "work_function_eV": {"clean": 3.87, "with_it": 3.58}, "largest_move_of_a_slab_atom_Å": 0.32, "wavenumbers_cm-1": "1284i 21 40 55 99 115 180 193 211 233 263 324 388 396 472 577 796 833 900 929 940 970 1045 1122 1151 1183 1302 1314 1344 1364 1383 1422 1435 1446 1450 1528 2865 2900 2906 2929 2965 2992 2995 2997 3004", "structure_Å": "Al1 0.00 0.00 1.86; C2 -1.32 0.69 3.55; H3 -0.74 0.03 4.23; H4 -1.01 1.73 3.74; C5 -2.81 0.46 3.80; H6 -3.38 1.07 3.06; C7 -3.21 0.94 5.20; H8 -4.29 0.82 5.36; H9 -2.69 0.35 5.98; H10 -2.96 2.00 5.35; C11 -3.19 -1.00 3.58; H12 -2.91 -1.34 2.57; H13 -4.27 -1.16 3.71; H14 -2.66 -1.65 4.30; H15 -1.53 0.77 2.07; Al(s) -1.75 0.99 0.05; Al(s) 1.68 -1.06 0.01; Al(s) 0.96 1.70 0.15; Al(s) -1.03 -1.66 0.09"}}, "run_times": ["a search for a fragment's poses with the learned potential PET-MAD (104 atoms): 1,068 s on 16 vCPUs (Intel Xeon).", "a search for a step's saddles with the learned potential PET-MAD (105 atoms): 2,176 s on 16 vCPUs (Intel Xeon).", "rev-vdW-DF2 search for a saddle and its ends in our DFT code, with the learned potential PET-MAD choosing the steps, 2 runs (105 atoms): 586 to 1,186 s each on 16 vCPUs (AMD EPYC).", "rev-vdW-DF2 relaxation of a slab in our DFT code (90 atoms): 31 s on 16 vCPUs (AMD EPYC).", "rev-vdW-DF2 single point on a slab in our DFT code, with a search for lower electronic states, 3 runs (90 to 105 atoms): 62 to 615 s each on 16 vCPUs (AMD EPYC, Intel Xeon).", "r²SCAN+rVV10 single point on a slab in our DFT code, with a search for lower electronic states, 2 runs (90 to 105 atoms): 184 to 238 s each on 16 vCPUs (AMD EPYC).", "optB88-vdW single point on a slab in our DFT code, with a search for lower electronic states, 2 runs (90 to 105 atoms): 67 to 255 s each on 16 vCPUs (Intel Xeon).", "RPBE single point on a slab in our DFT code, with a search for lower electronic states, 2 runs (90 to 105 atoms): 66 to 91 s each on 16 vCPUs (AMD EPYC).", "searches for saddles and their ends with a learned potential, and not DFT (105 atoms): 28 s on one shared H100.", "rev-vdW-DF2 force constants of an adsorbate by finite differences in our DFT code, 3 runs (105 atoms): 436 to 1,004 s each on 16 vCPUs (AMD EPYC, Intel Xeon)."]}